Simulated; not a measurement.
{"formula": "La3Mg5", "space_group": "Im-3m", "property": "Bader charges", "method": {"name": "r²SCAN, with Bader's analysis of the density", "program": "our DFT code", "known_error": "In our tests on over 100 crystals, our DFT code's and VASP's mean charges of an element differed by 0.01 e in the median, and by about 0.3 e at most, in perchlorates, where our DFT code's match a calculation with all the electrons."}, "notes": ["Sites are numbered by element in the order of the structure's list, and are given only where an element's atoms differ by 0.05 e or more.", "A Bader charge is not an oxidation state: in a salt it's usually smaller, and in an alloy it also counts how the atoms share the space.", "Our own script averages the atoms' charges, and gives any maximum of the density on a bond between two like atoms of a non-metal or metalloid to those atoms.", "Electrons between the atoms, as in an electride, count as an atom's unless the density has a maximum there."], "caution": "The crystal's structure or ground state is in some doubt; see the notes after the results.", "values": {"mean_charges_e": {"La": 0.5, "Mg": -0.3}, "charges_of_unlike_sites_e": {"Mg1": 0.35, "Mg2": -0.46}, "mean_basin_volumes_Å3": {"La": 33.6, "Mg": 27.9}}, "structure": {"cell": {"a": 7.83}, "sites": [["La", "6b", 0, 0.5, 0.5], ["Mg", "2a", 0, 0, 0], ["Mg", "8c", 0.25, 0.25, 0.25]], "relaxed_in": "r²SCAN", "starting_structure": "a calculated one from the Alexandria database"}, "ground_state": {"method": "r²SCAN", "program": "our DFT code", "energy_above_hull_meV_per_atom": 94, "magnetic_order": "none"}, "notes_on_the_results": {"notes": ["The remaining notes are on the crystal's structure and ground state.", "Another structure of this formula, one from Alexandria in space group Cmmm, lies 28 meV per atom below the crystal."]}, "run_times": {"this_property": ["Our DFT code, r²SCAN single point with Bader charges (8 atoms, 8×8×8 k-mesh): 29 s on 4 vCPUs (Intel Xeon)."]}}